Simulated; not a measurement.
{"formula": "CdC6O4Cl2·3H2O", "space_group": "C2/c", "property": "Seebeck coefficient against doping and temperature", "of": {"carriers": "electrons"}, "method": {"name": "Boltzmann equation at a constant relaxation time, on r²SCAN's bands with spin–orbit coupling and without rVV10", "program": "The DFT code and BoltzTraP2 26.3.1", "known_error": "In our only tests with gaps over 1 eV in r²SCAN, on three oxides and TiCoSb, whose gaps reach 2.2 eV, it fell short of all 14 measured coefficients, typically by a third. Our checks add no k-points between the lines that a note describes, so a value can occasionally be off by several times what they show, above all where many bands cross near an edge, as in a supercell."}, "notes": ["Each mass is that of one parabolic band with as many electrons and the same conductivity or Seebeck coefficient. Those are of the electrons alone, and count the undoped crystal's own among them.", "The values without an axis are for grains of all orientations side by side. In so low a symmetry the axes are the conductivity's principal ones, which are found anew at each doping and temperature.", "While one sign of carrier conducts, the coefficient depends on how the relaxation time changes with energy, and not on its length. The second set of values has scattering in proportion to the density of states, which in doped crystals missed measurements by more, nearly always falling short, and sometimes had the wrong sign.", "The highest power factor is sought among the dopings of 10¹⁷ to 10²¹ per cm³ that give the coefficient the carriers' own sign, and leave the Fermi level within 0.5 eV of the gap.", "Doping only moves the Fermi level in the static crystal's bands, which is crude at 10²¹ per cm³. Phonon drag and polarons are left out, and whether the crystal can be so doped or so heated isn't calculated.", "The remaining notes are on the crystal's structure and ground state.", "The gap of an oxide of Zn, Cd, In or tetravalent Sn in r²SCAN+rVV10 is often half the real one."], "caution": "Some of these results are doubtful; see the notes after them.", "values": {"net_doping_per_cm3": [1e+18, 1e+19, 1e+20, 1e+21], "seebeck_coefficient_microvolt_per_K": {"300 K": [-684, -486, -289, -97], "600 K": [-733, -535, -336, -133], "900 K": [-568, -550, -353, -147]}, "seebeck_coefficient_with_scattering_by_density_of_states_microvolt_per_K": {"300 K": [-635, -437, -242, -63], "600 K": [-702, -504, -306, -105], "900 K": [-486, -528, -332, -127]}, "seebeck_coefficient_by_axis_microvolt_per_K": {"best conducting": {"300 K": [-688, -490, -292, -98], "600 K": [-736, -537, -338, -135], "900 K": [-732, -554, -355, -149]}, "second": {"300 K": [-690, -492, -295, -104], "600 K": [-732, -534, -335, -129], "900 K": [-238, -540, -349, -141]}, "third": {"300 K": [-632, -433, -235, -48], "600 K": [-702, -504, -306, -110], "900 K": [24, -521, -336, -135]}}, "conductivity_over_relaxation_time_1e18_per_ohm_m_s": {"300 K": [0.0054, 0.054, 0.53, 4.1], "600 K": [0.0032, 0.031, 0.31, 2.5], "900 K": [0.0025, 0.021, 0.2, 1.7]}, "conductivity_over_relaxation_time_by_axis_1e18_per_ohm_m_s": {"best conducting": {"300 K": [0.012, 0.12, 1.2, 9.6], "600 K": [0.0073, 0.073, 0.72, 5.9], "900 K": [0.0052, 0.049, 0.48, 4.0]}, "second": {"300 K": [0.0028, 0.028, 0.27, 2.2], "600 K": [0.0016, 0.016, 0.16, 1.3], "900 K": [0.0016, 0.011, 0.11, 0.88]}, "third": {"300 K": [0.0012, 0.012, 0.11, 0.56], "600 K": [0.00051, 0.005, 0.048, 0.34], "900 K": [0.00056, 0.003, 0.029, 0.23]}}, "undoped_seebeck_coefficient_microvolt_per_K": {"600 K": null, "900 K": 302}, "undoped_seebeck_coefficient_with_scattering_by_density_of_states_microvolt_per_K": {"600 K": 414, "900 K": 433}, "undoped_seebeck_coefficient_by_axis_microvolt_per_K": {"best conducting": {"600 K": null, "900 K": 608}, "second": {"600 K": null, "900 K": -640}, "third": {"600 K": 1039, "900 K": 774}}, "undoped_conductivity_over_relaxation_time_1e18_per_ohm_m_s": {"600 K": 1.5e-05, "900 K": 0.0016}, "undoped_conductivity_over_relaxation_time_by_axis_1e18_per_ohm_m_s": {"best conducting": {"600 K": 2.1e-05, "900 K": 0.0023}, "second": {"600 K": 1.4e-05, "900 K": 0.0013}, "third": {"600 K": 9.3e-06, "900 K": 0.0011}}, "undoped_carriers_of_each_sign_per_cm3": {"600 K": 1900000000000000.0, "900 K": 2.5e+17}, "fermi_level_above_the_conduction_band_bottom_eV": {"300 K": [-0.15, -0.09, -0.03, 0.05], "600 K": [-0.36, -0.24, -0.12, 0.01], "900 K": [-0.58, -0.4, -0.22, -0.03]}, "conductivity_mass_in_electron_masses": {"300 K": [5.2, 5.2, 5.4, 6.9], "600 K": [8.9, 9.0, 9.1, 11], "900 K": [14, 14, 14, 16]}, "seebeck_mass_in_electron_masses": {"300 K": [4.4, 4.4, 4.3, 3.5], "600 K": [3.2, 3.2, 3.1, 2.6], "900 K": [2.4, 2.4, 2.4, 2.0]}, "highest_power_factor_over_relaxation_time_1e10_W_per_m_K2_s": {"300 K": 5.8, "600 K": 5.4, "900 K": 4.2}, "doping_at_that_power_factor_per_cm3": {"300 K": 4e+20, "600 K": 5e+20, "900 K": 6e+20}, "seebeck_coefficient_at_that_power_factor_microvolt_per_K": {"300 K": -183, "600 K": -199, "900 K": -201}, "gap_of_these_bands_eV": 1.37}, "structure": {"cell": {"a": 4.727, "b": 14.462, "c": 14.026, "beta": 91.37}, "sites": [["Cd", "4e", 0, 0.1089, 0.25], ["H", "8f", 0.1244, 0.2004, 0.7896], ["H", "8f", 0.1015, 0.4981, 0.8552], ["H", "8f", 0.1839, 0.0706, 0.6929], ["C", "8f", 0.0369, 0.3197, 0.4813], ["C", "8f", 0.0624, 0.2462, 0.4178], ["C", "8f", 0.2006, 0.325, 0.5655], ["O", "4e", 0, 0.8386, 0.25], ["O", "8f", 0.0995, 0.2331, 0.1533], ["O", "8f", 0.1644, 0.3837, 0.6298], ["O", "8f", 0.2155, -0.0065, 0.173], ["Cl", "8f", 0.2239, 0.4014, 0.0405]], "relaxed_in": "r²SCAN+rVV10", "starting_structure": "a measured one from the Crystallography Open Database"}, "ground_state": {"method": "r²SCAN+rVV10", "program": "dft", "energy_above_hull_meV_per_atom": 218, "magnetic_order": "none"}, "notes_on_the_results": {"notes": ["The undoped crystal's own electrons and holes change the coefficient by 10 μV/K or more up to 10¹⁸ per cm³ at 900 K, and the second set's often at heavier doping and lower temperature too. Those values hang on the gap, and on giving electrons and holes the same relaxation time. r²SCAN usually makes a gap too narrow. HSE06 gives these bands a gap of 2.11 eV.", "The electrons are so heavy that they may hop rather than move in bands, which the calculation assumes.", "The bands have a gap of 1.37 eV, against a gap of 1.37 eV without spin–orbit coupling.", "The sums count the calculated bands' states within 1.2 eV of the band edges, with BoltzTraP2's limit on the Fermi function's argument (fd._FD_XMAX) set to 60. For the second set, our script finds the mean squared velocity at each energy in bins of 0.005 meV, on up to eight randomly shifted k-meshes.", "BoltzTraP2 interpolated the bands from 614 k-points that symmetry leaves distinct, and misses further points near the edges by about 1 meV. The crystal's lattice planes lie up to 14.0 Å apart, so each k-point near a band edge was put on a line of 16 across the zone, at right angles to those planes. As a check, the sums were repeated with lines of half as many, and with a Fourier series that is smoother from one line to the next, each time with other random shifts. That changes the given tables of Seebeck coefficients and conductivities by 5% or less, with a coefficient's size taken as at least 86 μV/K and at most 500. Any that it changes by over 5%, or doesn't give, is null, as is an axis's coefficient wherever its conductivity is. So is any mass or power factor that rests on one, or itself changes by over 10%, or whose best doping isn't settled.", "The undoped values hang on the gap, and the coefficient above all on the assumption that electrons and holes have the same relaxation time. At 600 K they hold only for a perfect crystal, since a real one's defects can outnumber so few carriers. At 300 K so few carriers cross the gap that they aren't given.", "The remaining notes are on the crystal's structure and ground state.", "Its volume ends 5% smaller than in the measured structure from which it began. The calculation leaves out thermal and zero-point expansion."]}, "run_times": {"this_property": ["r²SCAN single point, 2 runs (44 atoms): 7 s (24 k-points) and 19 s (80 k-points) on 16 vCPUs (AMD EPYC).", "r²SCAN single point with band energies, 3 runs (44 atoms, 24 k-points): from 14 s (bands at 56 k-points) to 15 s (bands at 48 k-points) on 16 vCPUs (AMD EPYC), summing to 43 s.", "r²SCAN+SOC single point with band energies, 2 runs (44 atoms, 24 k-points): 46 s (bands at 28 k-points) and 2.4 min (bands at 131 k-points) on 16 vCPUs (Intel Xeon).", "r²SCAN+SOC single point with band energies, 3 runs (44 atoms, 24 k-points, bands at 167 k-points): 4.8 to 7.3 min each on 16 vCPUs (Intel Xeon), summing to 17 min.", "BoltzTraP2, band interpolation and Boltzmann transport, 3 runs (44 atoms, 6 bands): from 5 s (310 irreducible k-points) to 12 s (614 irreducible k-points) on 4 vCPUs (AMD EPYC), summing to 25 s.", "Together these used 5.8 vCPU-hours."]}}